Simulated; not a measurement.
{"material": "amorphous La₇₅Y₁₃Al₁₂ oxide", "family": "amorphous high-κ oxides", "design": {"base": "La", "second": "Y", "second_percent": 13, "third": "Al", "third_percent": 12, "fourth": null, "fourth_percent": 0, "nitrogen": 0}, "nominal_atomic_percent": {"Al": 4.8, "La": 30.0, "O": 60.0, "Y": 5.2}, "method": "The learned potential PET-MAD-S 1.6 cooled 6 melts of about 100 atoms (starting temperature 3400 to 4000 K) at 75 to 240 K/ps, with its pressure corrected to DFT's, to 45% of their starting temperature, and then to 300 K in a few ps. r²SCAN+rVV10 then relaxed each glass's atoms and volume at 0 K. Springs kept the hot anions from pairing. So fast a quench leaves more disorder than a real glass has, and the composition may really crystallise or unmix. VASP then calculated the cells in r²SCAN+rVV10 at one k-point, without spin. A cell counts as relaxed if no force is over 0.15 eV/Å. A learned potential proposes how the ions follow a strain or a field, and directions in which it slides are pinned. That can leave one cell's modulus a fifth too high. The moduli are Voigt's averages, an upper bound. Neighbours are counted within 1.32 times the cation's usual distance to its three nearest anions, and their means are over the cations. The mean bond length averages each kind of bond's median. The formation energy is from the elements' crystals and molecules, whose runs had their own cutoff and k-meshes, with no correction. The electrons' responses are plain r²SCAN's. The spectrum is of independent electrons on a finer mesh, with the empty bands raised by HSE06's shift. Tauc's line is fitted where α is 30,000 to 200,000 per cm, and no gap is given where it ends well below the cells' lowest transitions. The index is at 633 nm, from ε∞ in a finite field, with that spectrum's dispersion.", "check_against_measurements": {"summary": "Against measurements on dense films and bulk glasses of oxides and oxynitrides, this method's mean error, and its root-mean-square error in a change, were: density 1% low and 5% (45 cases); Young's modulus 18% low and 21% (29 cases); index 1% high and 3% (34 cases); dielectric constant κ 3% low and 37% (76 cases); Tauc gap 13% low and 23% (31 cases, and 1 with no value). Over amorphous materials of all sorts, they were 1% high and 2% for 50 bond lengths, and 1% high and 13% for 53 coordination numbers. No formation energy or thermal conductivity was compared.", "properties": {"density": {"bar": "met", "least_change_taken_as_resolved": "12%"}, "Young's modulus": {"bar": "missed, with an error in a change of 21% (23% among films), against a bar of 11% and 64% for predicting no change", "least_change_taken_as_resolved": "26%"}, "refractive index": {"bar": "missed, with an error in a change of 4.1% among films, against a bar of 3.5% and 19% for predicting no change", "least_change_taken_as_resolved": "7%"}, "dielectric constant κ": {"bar": "missed, with an error in a change of 37% (45% among films), against a bar of 15% and 90% for predicting no change", "least_change_taken_as_resolved": "57%"}, "Tauc gap": {"bar": "missed, with an error in a change of 23%, against a bar of 9% and 39% for predicting no change", "least_change_taken_as_resolved": "26%"}, "mean bond length": {"bar": "missed, with an error in a change of 2.7% among films, against a bar of 2% and 22% for predicting no change", "least_change_taken_as_resolved": "4%"}, "mean coordination number": {"bar": "missed, with an error in a change of 13% (15% among films), against a bar of 10% and 69% for predicting no change", "least_change_taken_as_resolved": "17%"}}}, "known_limit": "In the comparison with measurements, five of nine films with much La or Zr had a calculated κ of 1.6 to 1.8 times the measured one, though two of LaLuO₃ had a third too little. So a rise in κ that comes from adding either may not be real.", "density_g_per_cm3": {"mean": 5.814, "standard_error": 0.046, "cells": 6}, "youngs_modulus_gpa": {"mean": 83.646, "standard_error": 1.837, "cells": 6}, "refractive_index": {"mean": 2.024, "standard_error": 0.01, "cells": 4}, "static_dielectric_constant": {"mean": 22.368, "standard_error": 0.496, "cells": 4}, "tauc_gap_ev": {"mean": 5.053, "standard_error": 0.027, "cells": 4}, "mean_coordination": {"mean": 6.042, "standard_error": 0.083, "cells": 6}, "mean_bond_length_angstrom": {"mean": 2.376, "standard_error": 0.004, "cells": 6}, "formation_energy_ev_per_atom": {"mean": -3.641, "standard_error": 0.003, "cells": 6}, "reuss_lower_bound_on_youngs_modulus_gpa": 75.648, "neighbours": {"Al": {"O": {"number": 4.069, "median_distance_angstrom": 1.77}}, "La": {"O": {"number": 6.394, "median_distance_angstrom": 2.454}}, "O": {"Al": {"number": 0.328, "median_distance_angstrom": 1.77}, "La": {"number": 3.197, "median_distance_angstrom": 2.454}, "Y": {"number": 0.503, "median_distance_angstrom": 2.276}}, "Y": {"O": {"number": 5.839, "median_distance_angstrom": 2.276}}}, "spectrum": {"note": "Near and below the gap it includes the defect states that so fast a quench leaves.", "photon_energy_ev": [4.1, 4.6, 5.1, 5.6, 6.1, 6.6, 7.1, 7.6, 8.1], "epsilon_2": [0.0, 0.001, 0.072, 0.372, 1.187, 2.645, 4.412, 4.863, 4.542]}, "notes_on_the_results": {"remarks": ["1 of the 6 melts showed Bragg peaks at first, and ended amorphous only when cooled again, faster.", "HSE06's highest filled and lowest empty levels at Γ, which may be a defect's, lie 4.85, 4.85, 4.71, 4.64 eV apart in the cells. It puts the six levels on each side of the gap 1.09 eV further apart, on average, than r²SCAN does.", "Tauc's line is fitted to the cells' mean r²SCAN spectrum of independent electrons, raised by that much, where α is 30,000 to 200,000 cm⁻¹. α first reaches 10,000 cm⁻¹ at 5.15 eV and 100,000 cm⁻¹ at 5.95 eV.", "The cells' own indices are 2.052, 2.018, 2.014, 2.009, and those cells' mean density is 5.785 g/cm³."]}, "run_times": ["melt and quench on the learned potential PET-MAD-S 1.6 (with VASP's single points, to correct its pressure), 6 runs (100 atoms): 5,795 to 9,196 s each on 4 vCPUs (AMD EPYC).", "r²SCAN+rVV10 relaxation in VASP, 6 runs (100 atoms): 743 to 2,549 s each on 16 vCPUs (AMD EPYC, Intel Xeon).", "r²SCAN response to a field in VASP, 4 runs (100 atoms): 2,498 to 5,116 s each on 16 vCPUs (AMD EPYC, Intel Xeon).", "r²SCAN+rVV10 force constants in VASP, 4 runs (100 atoms): 1,904 to 2,519 s each on 16 vCPUs (AMD EPYC, Intel Xeon).", "r²SCAN+rVV10 elastic constants in VASP, 6 runs (100 atoms): 2,503 to 3,330 s each on 16 vCPUs (AMD EPYC, Intel Xeon).", "HSE06 levels in VASP, 4 runs (100 atoms): 437 to 807 s each on 16 vCPUs (AMD EPYC, Intel Xeon).", "r²SCAN optical spectrum in VASP, 4 runs (100 atoms): 1,465 to 1,687 s each on 16 vCPUs (AMD EPYC, Intel Xeon).", "r²SCAN response to a field in VASP (again, by damped steps, as the Born charges had missed their sum rule) (100 atoms): 4,528 s on 16 vCPUs (AMD EPYC)."]}